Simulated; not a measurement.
{"formula": "Sr2CuAs2", "space_group": "C2/m", "property": "electric field gradients and quadrupole couplings", "method": {"name": "r²SCAN+rVV10", "program": "dft", "known_error": "In our tests on 74 crystals, 83 quadrupole couplings of various elements lay typically 10% from the measured ones, and within 25% four times in five, though small ones can be far off."}, "notes": ["The gradients are for atoms at rest. Vzz is the tensor's principal value of largest size. A coupling is the size of eQVzz/h, for the isotope's tabulated quadrupole moment Q (Stone, IAEA, INDC(NDS)-0833, 2021). A site's number counts its element's sites in the structure's order."], "caution": "The crystal's structure or ground state is in some doubt; see the notes after the results.", "values": {"sites": {"Sr1": {"Vzz_1e21_V_per_m2": -4.17, "asymmetry": 0.3, "isotope": "87Sr", "quadrupole_coupling_size_MHz": 30.7, "highest_NQR_line_MHz": 5.09}, "Sr2": {"Vzz_1e21_V_per_m2": 3.18, "asymmetry": 0.2, "isotope": "87Sr", "quadrupole_coupling_size_MHz": 23.5, "highest_NQR_line_MHz": 3.9}, "Cu": {"Vzz_1e21_V_per_m2": 8.09, "asymmetry": 0.27, "Vzz_axis": "at 90° to its shortest bond (to As)", "isotope": "63Cu", "quadrupole_coupling_size_MHz": 43.0, "highest_NQR_line_MHz": 21.8}, "As1": {"Vzz_1e21_V_per_m2": 23.7, "asymmetry": 0.32, "isotope": "75As", "quadrupole_coupling_size_MHz": 179, "highest_NQR_line_MHz": 90.8}, "As2": {"Vzz_1e21_V_per_m2": 8.51, "asymmetry": 0.45, "isotope": "75As", "quadrupole_coupling_size_MHz": 64.0, "highest_NQR_line_MHz": 33.0}}}, "structure": {"cell": {"a": 11.36, "b": 4.243, "c": 10.892, "beta": 110.12}, "sites": [["Sr", "4i", 0.0869, 0, 0.4065], ["Sr", "4i", 0.3059, 0, 0.856], ["Cu", "4i", 0.423, 0, 0.178], ["As", "4i", 0.046, 0, 0.9091], ["As", "4i", 0.3436, 0, 0.3543]], "relaxed_in": "r²SCAN+rVV10", "starting_structure": "a calculated one from the Alexandria database"}, "ground_state": {"method": "r²SCAN+rVV10", "program": "dft", "energy_above_hull_meV_per_atom": 62, "magnetic_order": "none"}, "notes_on_the_results": {"notes": ["By Löwdin's projections, Cu's d orbitals hold 9.75 electrons, and dxy + dx²−y² − (dxz + dyz)/2 − dz² is −0.04, with z along the axis of Vzz. These counts move charge from anions to cations, so they compare only between sites with like neighbours, and to about 0.03 electron. A positive imbalance makes Vzz more positive, but uneven p orbitals, which aren't counted, often outweigh it.", "At Sr1, Sr2, As1 and As2, a coarser mesh of k-points may change the gradient by up to a quarter, or by 0.04 × 10²¹ V/m² where it is small.", "The remaining notes are on the crystal's structure and ground state.", "The ground state's bands, in r²SCAN+rVV10, touch or overlap only slightly, and that functional can close a real gap."]}, "run_times": {"this_property": ["r²SCAN+rVV10 single point with electric field gradients, 2 runs (10 atoms): 27 s (800 k-points) and 38 s (1,680 k-points) on 16 vCPUs (AMD EPYC).", "r²SCAN+rVV10 single point (10 atoms, 400 k-points): 21 s on 16 vCPUs (AMD EPYC).", "Together these used 23 vCPU-minutes."]}}